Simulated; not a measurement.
{"formula": "Ag2MoI4O14", "space_group": "C2/c", "property": "relaxed structure and ground state", "method": {"name": "LDA", "program": "dft", "in_general": "The crystal is relaxed with density functional theory in a plane-wave PAW code, using LDA, the local density approximation, with spin. DFT starts from a learned potential's guess (PET-MAD or PET-OMat) where that lies near the starting structure, and from the starting structure too where the guess goes far. A few collinear magnetic orders are tried wherever a moment survives, and the relaxation keeps the starting symmetry unless such an order lowers it. All this is at 0 K, for perfectly ordered crystals, without zero-point energy, spin–orbit coupling, a Hubbard U or long-range dispersion forces.", "caveats": ["Its PAW files were made for PBE, and in tests two programs' LDA formation energies typically differed by 0.01 eV per atom, and by 0.02 in oxides."]}, "structure": {"cell": {"a": 11.947, "b": 5.513, "c": 17.049, "beta": 98.7}, "sites": [["Ag", "8f", 0.1689, -0.0014, 0.4616], ["Mo", "4e", 0, 0.9324, 0.25], ["I", "8f", 0.048, 0.4357, 0.5911], ["I", "8f", 0.2193, 0.5126, 0.826], ["O", "8f", 0.0163, 0.1496, 0.859], ["O", "8f", 0.0499, 0.3049, 0.998], ["O", "8f", 0.1164, 0.1256, 0.2516], ["O", "8f", 0.1189, 0.3621, 0.7454], ["O", "8f", 0.1154, 0.3833, 0.3886], ["O", "8f", 0.1701, 0.2536, 0.5681], ["O", "8f", 0.2325, 0.2574, 0.1174]], "relaxed_in": "LDA", "starting_structure": "a measured one from the Crystallography Open Database", "before_relaxation": {"space_group": "C2/c", "cell": {"a": 12.629, "b": 5.703, "c": 17.521, "beta": 99.78}, "sites": [["Ag", "8f", 0.1768, 0.0036, 0.461], ["Mo", "4e", 0, 0.9341, 0.25], ["I", "8f", 0.0413, 0.3962, 0.5886], ["I", "8f", 0.213, 0.4908, 0.8254], ["O", "8f", 0.0134, 0.1367, 0.8604], ["O", "8f", 0.0485, 0.3008, 0.9992], ["O", "8f", 0.1087, 0.1181, 0.2569], ["O", "8f", 0.1119, 0.3606, 0.7482], ["O", "8f", 0.127, 0.4086, 0.3911], ["O", "8f", 0.1612, 0.2468, 0.571], ["O", "8f", 0.2321, 0.2707, 0.1258]]}}, "values": {"volume_Å3_per_atom": 13.21, "density_g_per_cm3": 6.24, "formation_energy_eV_per_atom": -0.853, "band_gap_eV": 1.27, "least_direct_gap_eV": 1.52, "magnetic_order": "none"}, "measured": ["Measured at an unlisted temperature: a = 12.629 Å, b = 5.703 Å, c = 17.521 Å and β = 99.78° (Sun et al., Dalton Transactions, 2009; COD 7024506). The relaxed volume is 10.7% smaller. In the measured cell, the relaxed fractional coordinates put every atom within 0.25 Å of its measured place. One I atom's 3 nearest O in the measured crystal lie at a mean of 1.85 Å, and in the relaxed one the same atoms lie at a mean of 1.92 Å. Either the calculation or the measurement may be at fault, since published coordinates are often much less sure than the cell."], "notes_on_the_results": {"notes": ["Relaxed Ag₂MoI₄O₁₄: space group C2/c, 42 atoms in the primitive cell, 13.21 Å³ per atom, 6.24 g/cm³", "Neighbours: Ag has 7 O (6 at 2.29 to 2.49 and 1 at 3.00 Å) [1 more O at 3.27 Å]. Mo has 6 O (2 at 1.75, 2 at 1.89 and 2 at 2.17 Å) [MoO₆ octahedron, uneven bonds, angles 76 to 105°]. I1 has 5 O at 1.86 to 2.26 Å. I2 has 4 O (3 at 1.82 to 1.88 and 1 at 2.46 Å) [IO₃ trigonal pyramid]. O1 has 1 Mo at 1.89 Å, 1 I at 2.00 Å (Mo–O–I 128°) and 1 Ag at 2.47 Å. O2 has 2 I at 1.91 and 2.14 Å and 1 Ag at 2.34 Å. O3 has 1 Mo at 1.75 Å. O4 has 1 I at 1.88 Å and 1 Mo at 2.17 Å (I–O–Mo 131°). O5 has 2 I at 1.85 and 2.26 Å (128° apart) and 1 Ag at 2.49 Å. O6 has 2 I at 1.86 and 2.46 Å and 2 Ag at 2.29 and 2.47 Å. O7 has 1 I at 1.82 Å and 2 Ag at 2.34 and 3.00 Å. The shortest Ag–Ag distance is 3.49 Å and Ag–Mo 3.88 Å.", "Formation energy: −0.853 eV per atom, from fcc Ag (space group Fm-3m), bcc Mo (space group Im-3m), solid I₂ (space group Cmce) and O₂ molecules.", "Magnetism: no moments survive from a start with parallel spins.", "Band gap (LDA): 1.27 eV, indirect, from the zone-boundary point k = (1, 0, 0) to Γ. The least direct gap is 1.52 eV, at a point near k = (0.2, 0.09, 0.2). Here k is in the reciprocal axes of the conventional cell."]}, "run_times": {"this_calculation": ["The learned potential PET-MAD, first guess at the structure, which DFT may not use (42 atoms): 20 s on 4 vCPUs (AMD EPYC).", "LDA single point (42 atoms, 15 k-points, spin-polarised): 91 s on 4 vCPUs (Intel Xeon).", "LDA single point (42 atoms, 80 k-points): 16 s on 16 vCPUs (AMD EPYC).", "LDA relaxation (42 atoms, 15 k-points, 13 steps): 18 s on 16 vCPUs (AMD EPYC).", "LDA single point with band energies, 3 runs (42 atoms, 15 k-points): from 7 s (bands at 15 k-points) to 36 s (bands at 34 k-points) on 16 vCPUs, summing to 66 s.", "Together these used 34 vCPU-minutes."]}}